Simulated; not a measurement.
{"formula": "WPt12Ga3", "space_group": "P4/mmm", "property": "plasma frequency and Fermi velocity", "method": {"name": "r²SCAN", "program": "The DFT code and BoltzTraP2 26.3.1", "known_error": "In our tests on 28 metals, its plasma frequencies missed the measured ones by 13% in the median and were mostly too high, most of all in the magnets Fe and FeSn, at 1.7 and 2.6 times the measured."}, "notes": ["BoltzTraP2 interpolated the bands from 588 irreducible k-points. The sums over the Fermi surface are at 300 K, without spin–orbit coupling. The plasma frequency is Drude's, unscreened. All electrons are taken to have one mean free path λ, which isn't calculated. Correlations that make electrons heavier are left out.", "These are the figures of the magnetic order that is given, and can change much with that order."], "caution": "The crystal's structure or ground state is in some doubt; see the notes after the results.", "structure": {"cell": {"a": 3.922, "c": 15.677}, "sites": [["W", "1a", 0, 0, 0], ["Pt", "1c", 0.5, 0.5, 0], ["Pt", "1d", 0.5, 0.5, 0.5], ["Pt", "2h", 0.5, 0.5, 0.2481], ["Pt", "4i", 0, 0.5, 0.1219], ["Pt", "4i", 0, 0.5, 0.3757], ["Ga", "1b", 0, 0, 0.5], ["Ga", "2g", 0, 0, 0.26]], "relaxed_in": "r²SCAN", "starting_structure": "a calculated one from the Alexandria database"}, "values": {"plasma_frequency_eV": 2.42, "rms_fermi_velocity_1e5_m_per_s": 2.61, "resistivity_times_mean_free_path_1e-16_ohm_m2": 23.7, "lowest_plasma_frequency_eV": 1.73, "highest_plasma_frequency_eV": 2.71, "resistivity_times_mean_free_path_along_best_axis_1e-16_ohm_m2": 19.0, "resistivity_times_mean_free_path_along_worst_axis_1e-16_ohm_m2": 46.7, "spin_polarisation_of_current_percent": 15}, "ground_state": {"method": "r²SCAN", "program": "dft", "energy_above_hull_meV_per_atom": 16, "magnetic_order": "ferromagnetic", "kind_of_order_is_decided_in_this_method": false}, "notes_on_the_results": {"notes": ["The plasma frequency is 2.71 eV in the ab plane and 1.73 along c, with a root mean square of 2.42.", "The resistivity times λ is 19.0 × 10⁻¹⁶ Ω m² in the ab plane and 46.7 along c, with a harmonic mean of 23.7.", "The mean plasma frequency is 1.84 eV for the majority spin and 1.58 eV for the minority spin, which add in squares. In these sums the two spins have 0.27 and 0.23 states per eV and atom, with root-mean-square velocities of 2.70 and 2.51 × 10⁵ m/s. With one relaxation time, the current's spin polarisation is 15%, in favour of the majority spin.", "The remaining notes are on the crystal's structure and ground state.", "The magnetic order is undecided, since the lowest states are too close to rank with confidence. DFT often gives a metal weak moments that the real one lacks, so this one's may not be real."]}, "run_times": {"this_property": ["r²SCAN single point with band energies, 8 runs (16 atoms, 1,152 k-points, spin-polarised): from 74 s (bands at 44 k-points) to 4.6 min (bands at 294 k-points) on 16 vCPUs (Intel Xeon), summing to 23 min.", "BoltzTraP2, band interpolation and Boltzmann transport, 4 runs (16 atoms, 24 bands): from 5 s (98 irreducible k-points) to 7 s (588 irreducible k-points) on 4 vCPUs (Intel Xeon), summing to 23 s.", "Together these used 6.1 vCPU-hours."]}}